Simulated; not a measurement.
{"formula": "Gd2RuB6", "space_group": "Pbam", "property": "magnetic moments under pressure", "method": {"name": "r²SCAN, from cells of slightly less and more volume with the shape and atoms relaxed, at 0 K", "program": "dft", "known_error": "In our tests of r²SCAN on three strongly magnetic metals, the net moment's fall with pressure was within 12% of the measured one in two of them, but three times too small in YFe₂, and in 29 crystals whose d ln m/d ln V was 1 or more, another meta-GGA found no magnetic order in half, and typically differed by a factor of two in the rest."}, "notes": ["The remaining notes are on the crystal's structure and ground state.", "r²SCAN can choose the wrong magnetic order in a metal."], "caution": "The crystal's structure or ground state is in some doubt; see the notes after the results.", "structure": {"cell": {"a": 9.217, "b": 11.56, "c": 3.696}, "sites": [["Gd", "4g", 0.0556, 0.1265, 0], ["Gd", "4g", 0.1755, 0.4133, 0], ["Ru", "4g", 0.1383, 0.6786, 0], ["B", "4h", 0.014, 0.287, 0.5], ["B", "4h", 0.0543, 0.5681, 0.5], ["B", "4h", 0.1152, 0.9681, 0.5], ["B", "4h", 0.1334, 0.8135, 0.5], ["B", "4h", 0.21, 0.232, 0.5], ["B", "4h", 0.2464, 0.5801, 0.5]], "relaxed_in": "r²SCAN", "starting_structure": "a calculated one from the Open Quantum Materials Database"}, "values": {"log_moment_slope_with_log_volume": 0.02, "hydrostatic_bulk_modulus_GPa": 198}, "ground_state": {"method": "r²SCAN", "program": "dft", "energy_above_hull_meV_per_atom": 0, "magnetic_order": "ferromagnetic", "kind_of_order_is_decided_in_this_method": false}, "notes_on_the_results": {"notes": ["With 2% less and more volume (steps of 0.02 in ln V), and the shape and atoms relaxed, in the same magnetic order, the pressure changes by +4.13 and −3.80 GPa, which is a bulk modulus of 198 GPa. Each 1% of volume changes a by 0.35%, b by 0.32% and c by 0.33%.", "The integral of the spin density's size, which is 1.62 μB per atom, changes by −0.04% when squeezed and by +0.04% when stretched, so d ln m/d ln V is 0.02. The net moment changes by +0.004 and −0.003 μB per formula unit.", "The remaining notes are on the crystal's structure and ground state.", "The magnetic order is undecided, since the lowest states are too close to rank with confidence."]}, "run_times": {"this_property": ["r²SCAN relaxation in a fixed cell, 8 runs (36 atoms, 216 k-points, spin-polarised): from 66 s (4 steps) to 2.9 min (3 steps) on 16 vCPUs, summing to 15 min."]}}